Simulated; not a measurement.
{"formula": "Ba4SbTe2I", "space_group": "P2/m", "property": "orbital make-up of the electronic states", "method": {"name": "r²SCAN+rVV10, with Löwdin's projections of the states", "program": "our DFT code", "known_error": "In our tests on 61 crystals, our DFT code and VASP agreed within 0.05 eV on a centre and 1 point on a share nine times in ten, but another choice of orbitals often changes a share by 10 to 60% of itself, and typically moves a centre by 0.1 eV, or by 0.3 for an early metal's d and 0.7 for a metal's p."}, "notes": ["Our DFT code projects the states on free atoms' orbitals, made orthogonal by Löwdin's method, and our own script averages over energy, so counts and shares are approximate.", "A shell's centre is the mean energy of the middle 80% of its filled states, over all its element's atoms, and its marks are the means around their 10% and 90% points. Its count includes its share of the bonds, so a formally empty shell has one too.", "Energies are from the valence-band top, and states are counted down to −17 eV. A shell may have gaps between its marks, so its centre is a mean and needn't be a level. Weight in a distant band can pull a mark far out, and the centre too.", "The shares of the highest filled and the lowest empty state are means over any states that are degenerate with them. Those within 0.3 eV can differ, since a flatter band nearby can outweigh that state.", "The rest of the states lies in shells that aren't named, such as most elements' outer s, or in no orbital, as between the atoms. Most metals' empty p shells aren't projected on, so their neighbours' counts and shares take in part of that weight.", "The empty d shell of Ba is projected on for the shares, and not for the counts.", "The d shell of Ba is wide enough to take in part of the neighbours' states, so its weight in the filled states can be too high.", "These states are calculated without spin–orbit coupling, which would split Ba 5p, I 5p, Sb 5p and Te 5p.", "The remaining notes are on the crystal's structure and ground state.", "Without spin–orbit coupling, a narrow gap in r²SCAN+rVV10 of a compound of Sb, Te, Hg or Tl can be too wide as well as too narrow.", "With spin–orbit coupling a gap in r²SCAN+rVV10 is usually too narrow, so it needn't be nearer the real one than the gap without."], "structure": {"cell": {"a": 8.615, "b": 5, "c": 8.605, "beta": 109.04}, "sites": [["Ba", "2m", 0.2585, 0, 0.768], ["Ba", "2n", 0.2475, 0.5, 0.2381], ["Sb", "1a", 0, 0, 0], ["Te", "1e", 0.5, 0.5, 0], ["Te", "1g", 0.5, 0, 0.5], ["I", "1f", 0, 0.5, 0.5]], "relaxed_in": "r²SCAN+rVV10", "starting_structure": "a calculated one from the Alexandria database"}, "values": {"filled_shells": {"Ba 5p": {"electrons_per_atom": 6.0, "centre_eV": -13.75, "lower_mark_eV": -14.2, "upper_mark_eV": -13.3}, "Sb 5s": {"electrons_per_atom": 1.8, "centre_eV": -7.54, "lower_mark_eV": -7.7, "upper_mark_eV": -7.5}, "Sb 5p": {"electrons_per_atom": 5.0, "centre_eV": -0.67, "lower_mark_eV": -1.3, "upper_mark_eV": -0.4}, "Te 5s": {"electrons_per_atom": 1.9, "centre_eV": -10.56, "lower_mark_eV": -11.6, "upper_mark_eV": -10.3}, "Te 5p": {"electrons_per_atom": 5.4, "centre_eV": -2.28, "lower_mark_eV": -2.8, "upper_mark_eV": -1.8}, "I 5p": {"electrons_per_atom": 5.7, "centre_eV": -4.48, "lower_mark_eV": -4.7, "upper_mark_eV": -4.2}}, "shares_within_0.3_eV_of_the_valence_band_top_percent": {"Sb 5p": 65, "Ba 5d": 25, "Te 5p": 6, "the rest": 3}, "shares_within_0.3_eV_of_the_conduction_band_bottom_percent": {"Ba 5d": 93, "Sb 5p": 1, "Te 5p": 1, "the rest": 4}, "shares_of_the_highest_filled_state_percent": {"Sb 5p": 70, "Te 5p": 14, "Ba 5d": 14, "the rest": 3}, "shares_of_the_lowest_empty_state_percent": {"Ba 5d": 97, "the rest": 3}}, "ground_state": {"method": "r²SCAN+rVV10", "program": "our DFT code", "energy_above_hull_meV_per_atom": 23, "magnetic_order": "none"}, "notes_on_the_results": {"notes": ["The highest energy at which Ba 5p holds most of the states is −13.31 eV, and the next band begins 2.50 eV above that."]}, "run_times": {"this_property": ["Our DFT code, r²SCAN+rVV10 single point with density of states, 2 runs (8 atoms, 96 k-points, 539-point k-mesh for the density of states): 54 s each on 16 vCPUs (Intel Xeon).", "Of these, the runs added for the analysis of the shells (methods run: r²SCAN+rVV10) used 14 vCPU-minutes.", "Of these, the runs added for the analysis of the band edges (methods run: r²SCAN+rVV10) used 14 vCPU-minutes.", "A calculation may also rest on runs that weren't added for it."]}}